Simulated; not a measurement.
{"formula": "Fe2TiO4", "space_group": "C2/c", "property": "Bader charges", "method": {"name": "r²SCAN+U (U = 2.5 eV on Fe and 1.4 eV on Ti), with Bader's analysis of the density", "program": "our DFT code", "known_error": "In our tests on over 100 crystals, our DFT code's and VASP's mean charges of an element differed by 0.01 e in the median, and by about 0.3 e at most, in perchlorates, where our DFT code's match a calculation with all the electrons."}, "notes": ["A Bader charge is not an oxidation state: in a salt it's usually smaller, and in an alloy it also counts how the atoms share the space.", "Our own script averages the atoms' charges, and gives any maximum of the density on a bond between two like atoms of a non-metal or metalloid to those atoms.", "The remaining notes are on the crystal's structure and ground state.", "In our tests on oxides, the gap in r²SCAN with a U missed measured ones by 0.5 eV on average, and was about as often too wide as too narrow.", "r²SCAN+U can choose the wrong magnetic order, or give one to a crystal that really has none."], "caution": "The crystal's structure or ground state is in some doubt; see the notes after the results.", "structure": {"cell": {"a": 10.361, "b": 6.146, "c": 10.282, "beta": 106.91}, "sites": [["Fe", "4a", 0, 0, 0], ["Fe", "4c", 0.25, 0.25, 0], ["Fe", "8f", 0.1842, 0.2514, 0.3078], ["Ti", "4b", 0, 0.5, 0], ["Ti", "4e", 0, 0.7635, 0.25], ["O", "8f", 0.1083, 0.2592, 0.1032], ["O", "8f", 0.1094, 0.4828, 0.8736], ["O", "8f", 0.1114, 0.2752, 0.6215], ["O", "8f", 0.1178, 0.0326, 0.8598]], "relaxed_in": "r²SCAN+U (U = 2.5 eV on Fe and 1.4 eV on Ti)", "starting_structure": "a calculated one from the Materials Project"}, "values": {"mean_charges_e": {"Fe": 1.47, "Ti": 2.36, "O": -1.32}, "mean_basin_volumes_Å3": {"Fe": 10.5, "Ti": 6.8, "O": 12.6}}, "ground_state": {"method": "r²SCAN+U", "program": "our DFT code", "energy_above_hull_meV_per_atom": 9, "magnetic_order": "ferrimagnetic"}, "notes_on_the_results": {"notes": ["The remaining notes are on the crystal's structure and ground state.", "The lowest calculated mixture of competing phases rests on the fitted energy of Fe, with which that metal's compounds are usually off by 0.1 eV for each of its atoms, and seldom by over 0.3. Alloys and other metal-rich compounds of Fe are left out in r²SCAN+U, and one of them might lower the mixture."]}, "run_times": {"this_property": ["Our DFT code, r²SCAN+U single point with Bader charges (28 atoms, 120 k-points, spin-polarised): 71 s on 16 vCPUs (AMD EPYC)."]}}